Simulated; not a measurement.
{"formula": "Ag3VSeS3", "space_group": "R3m", "property": "Raman spectrum", "method": {"name": "harmonic modes at Γ, from force constants by displacements in r²SCAN+rVV10, and Born charges and Raman tensors by perturbation theory in r²SCAN, with Placzek's formula for a powder's areas at 532 nm and 300 K, off resonance", "program": "The DFT code, with our own scripts for the modes, their symmetries and their areas", "known_error": "In our tests on 40 insulators, half of 110 measured Raman lines were met within 1.4%, and nine in ten within 7%; the line of largest area was the one that is measured strongest in 8 of 10 crystals (whose spectra we took from memory), and no efficiency was set against a measured one."}, "notes": ["Strongest means of largest area. Widths aren't calculated, and a narrow line may stand taller.", "Only a few kinds of bond are examined in naming a mode's motion, so it may also stretch others.", "Stability away from Γ wasn't calculated.", "The remaining notes are on the crystal's structure and ground state.", "r²SCAN+rVV10 puts Cu's and Ag's filled d levels too high, so such a compound's gap is typically 0.6 to 1.1 eV too narrow, and can close."], "caution": "Some of these results are doubtful; see the notes after them.", "values": {"lines_allowed_by_symmetry": 12, "strongest_line_cm-1": 299, "strongest_line_percent_of_area": 27, "strongest_line_efficiency_1e-9_per_cm_per_sr": 1700, "total_efficiency_1e-9_per_cm_per_sr": 6300, "lines": [{"frequency_cm-1": 32, "symmetry": "E", "area_percent_of_strongest": null, "kinetic_energy_and_motion": "Ag 82%"}, {"frequency_cm-1": 101, "symmetry": "A1", "area_percent_of_strongest": 2, "kinetic_energy_and_motion": "Ag 85%"}, {"frequency_cm-1": 107, "symmetry": "E", "area_percent_of_strongest": 20, "kinetic_energy_and_motion": "Ag 94%"}, {"frequency_cm-1": 131, "symmetry": "A1", "area_percent_of_strongest": 23, "kinetic_energy_and_motion": "Ag 40%, Se 38%, V 18%"}, {"frequency_cm-1": 140, "symmetry": "E", "area_percent_of_strongest": 33, "kinetic_energy_and_motion": "Ag 34%, S 33%, V 30%"}, {"frequency_cm-1": 185, "symmetry": "E", "area_percent_of_strongest": 20, "kinetic_energy_and_motion": "Se 67%, Ag 17%"}, {"frequency_cm-1": 252, "symmetry": "A1", "area_percent_of_strongest": 39, "kinetic_energy_and_motion": "S 33%, Se 33%, V 22%"}, {"frequency_cm-1": 269, "symmetry": "E", "area_percent_of_strongest": 36, "kinetic_energy_and_motion": "S 87%"}, {"frequency_cm-1": 299, "symmetry": "E", "area_percent_of_strongest": 100, "kinetic_energy_and_motion": "S 96%"}, {"frequency_cm-1": 310, "symmetry": "A1", "area_percent_of_strongest": 27, "kinetic_energy_and_motion": "S 71%, V 21%"}, {"frequency_cm-1": 375, "symmetry": "A1", "area_percent_of_strongest": 56, "kinetic_energy_and_motion": "S 70%, V 29%; stretches V–S"}, {"frequency_cm-1": 396, "symmetry": "E", "area_percent_of_strongest": 9, "kinetic_energy_and_motion": "V 53%, S 46%; stretches V–S"}], "optical_modes_by_where_symmetry_allows_them": {"Raman and infrared": "5A1 + 7E", "neither Raman nor infrared": "2A2"}, "mean_electronic_permittivity": 5.69}, "structure": {"cell": {"a": 8.577, "c": 9.94}, "sites": [["Ag", "9b", 0.1675, 0.8325, 0], ["V", "3a", 0, 0, 0.1646], ["Se", "3a", 0, 0, 0.4075], ["S", "9b", 0.1921, 0.8079, 0.7553]], "relaxed_in": "r²SCAN+rVV10", "starting_structure": "a calculated one from the Open Quantum Materials Database"}, "ground_state": {"method": "r²SCAN+rVV10", "program": "dft", "energy_above_hull_meV_per_atom": 81, "magnetic_order": "none"}, "notes_on_the_results": {"notes": ["Its lines under 50 cm⁻¹ aren't counted among the strongest, in the shares or in the efficiencies. They lie close to the laser's own line, and their areas go nearly as the inverse square of an unsure frequency. As calculated, and in percent of the strongest line above 50 cm⁻¹, the area is 2 at 32 cm⁻¹.", "With a least direct gap of only 1.07 eV in r²SCAN+rVV10, the Raman strengths are rough, and in our test a gap of 1.2 eV gave ZnO the wrong strongest line. They grow fast as a gap narrows, so any error in the gap shows in them, and a laser of 2.33 eV that is near the real gap, or above it, gives other strengths, by resonance.", "Polar modes are given at their transverse frequencies, with only the Raman area that is scattered within about 15 cm⁻¹ of those. Their longitudinal and oblique waves scatter at other frequencies, up to 407 cm⁻¹, and are left out of the lines, the total and the shares."]}, "run_times": {"this_property": ["r²SCAN+rVV10 finite-difference Γ-point phonons with their ground state (8 atoms, 112 k-points): 1.7 min on 16 vCPUs (Intel Xeon).", "r²SCAN DFPT permittivity and Born charges with their ground state (8 atoms, 112 k-points, further k-points of its own for the field's response): 21 s on 16 vCPUs (AMD EPYC).", "r²SCAN DFPT Raman tensors and χ⁽²⁾ with their ground state (8 atoms, 4×4×4 k-mesh, 5×5×5 k-mesh for the density and further k-points of its own for the field's response): 96 s on 16 vCPUs (AMD EPYC).", "Together these used 58 vCPU-minutes."]}}